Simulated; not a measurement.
{"formula": "Mn2FeS4", "space_group": "Imma", "property": "relaxed structure and formation energy", "method": {"name": "r²SCAN", "program": "dft", "known_error": "On magnetic metals in our tests, it missed measured formation enthalpies by 0.08 eV per atom and volumes by 2% on average. Its competing phases and elements may have used any of our builds. Put on one zero, their energies agreed within 0.13 meV per atom in nine of ten, but about one magnetic run in fifty ended in another state."}, "notes": ["A learned potential took the relaxation's first steps, and DFT finished it. No distortion of lower symmetry was looked for, except any that an order of spins or orbitals brings, so the crystal may be unstable against one.", "The hull is built from a list of measured and predicted phases of these elements, in the same method. Most of those were relaxed by a learned potential and then loosely by DFT, which in a few left the potential's cell as it was.", "In our tests the cohesive energies of 22 transition metals missed by 0.4 eV per atom on average, and a compound carries its elements' errors in proportion.", "The states at the Fermi level are averaged over about 0.1 eV.", "A label such as Mn1 counts that element's sites, in the structure's order.", "Without a U, r²SCAN can turn an insulating sulfide or selenide with moments into a metal, as r²SCAN did GaV₄S₈ in our tests, though most such metals had no gap in HSE06 either.", "r²SCAN can give a metal moments that are too large, or that the real one lacks, and can choose the wrong order."], "values": {"formation_energy_eV_per_atom": -0.814, "energy_above_hull_meV_per_atom": 63, "cohesive_energy_eV_per_atom": 4.09, "band_gap_eV": 0.0, "states_at_fermi_level_per_eV_per_atom": 0.27, "unenhanced_sommerfeld_coefficient_mJ_per_K2_per_mol_of_atoms": 0.62, "density_g_per_cm3": 3.76, "volume_Å3_per_atom": 18.56, "magnetic_order": "ferrimagnetic", "kind_of_order_is_decided_in_this_method": true, "net_moment_μB_per_formula_unit": 4.0, "dimensions_of_bonding": 3, "is_polar": false, "nearest_neighbours_Å": {"Mn–S": 2.33, "Fe–S": 2.42}, "neighbours": {"Mn1": "6 S (2 at 2.41 and 4 at 2.48 Å) [MnS₆ octahedron, angles 85 to 95°]", "Mn2": "4 S (2 at 2.33 and 2 at 2.36 Å) [MnS₄ tetrahedron, angles 107 to 114°]", "Fe": "6 S (2 at 2.42 and 4 at 2.46 Å) [FeS₆ octahedron, angles 86 to 94°]", "S1": "3 Mn (1 at 2.36 and 2 at 2.48 Å) and 1 Fe at 2.42 Å", "S2": "2 Mn at 2.33 and 2.41 Å and 2 Fe at 2.46 Å"}, "shortest_distances_of_other_pairs_Å": {"Fe–Fe": 3.57, "Mn–Fe": 3.57, "Mn–Mn": 3.63}, "lowest_mixture_of_other_formulas": [{"formula": "MnS", "space_group": "F-43m", "share_of_atoms": 0.571, "formation_energy_eV_per_atom": -1.12, "structure_is_from": "the Materials Project"}, {"formula": "FeS2", "space_group": "Pnnm", "share_of_atoms": 0.429, "formation_energy_eV_per_atom": -0.518, "structure_is_from": "the Materials Project"}], "energy_above_that_mixture_meV_per_atom": 48}, "structure": {"cell": {"a": 7.268, "b": 7.142, "c": 10.011}, "sites": [["Mn", "4c", 0.25, 0.25, 0.25], ["Mn", "4e", 0, 0.25, 0.6182], ["Fe", "4a", 0, 0, 0], ["S", "8h", 0, 0.015, 0.2414], ["S", "8i", 0.2318, 0.25, 0.0093]], "relaxed_in": "r²SCAN", "before_relaxation": {"source": "a calculated one from the Alexandria database", "space_group": "Imma", "cell": {"a": 6.886, "b": 6.968, "c": 9.683}, "sites": [["Mn", "4c", 0.25, 0.25, 0.25], ["Mn", "4e", 0, 0.25, 0.6218], ["Fe", "4a", 0, 0, 0], ["S", "8h", 0, 0.018, 0.2359], ["S", "8i", 0.2158, 0.25, 0.0056]]}}, "notes_on_the_results": {"notes": ["Through its 6 S, Mn1 shares edges with 2 Mn and 4 Fe, and corners with 6 Mn (Mn–S–Mn 120 to 122°). Through its 4 S, Mn2 shares corners with 6 Mn (Mn–S–Mn 120 to 122°) and 6 Fe. Through its 6 S, Fe shares edges with 4 Mn and 2 Fe, and corners with 6 Mn.", "The formation energy is relative to antiferromagnetic δ-Mn (lower in r²SCAN than its usual form), ferromagnetic bcc Fe and orthorhombic S₈.", "The crystal lies 63 meV per atom above another structure of this formula, one built by analogy in space group Fd-3m. That structure has a formation energy of −0.877 eV per atom and 18.0 Å³ per atom, and is listed with 14 atoms in its primitive cell. On its own mesh of k-points, that structure's gap is zero in r²SCAN (a full calculation may find another magnetic order, and a gap that differs by about 1 eV).", "The MnS in the mixture lies 45 meV per atom below its usual form, which is in space group Fm-3m (COD 9008675).", "The FeS₂ in the mixture lies 11 meV per atom below its usual form, which is in space group Pa-3 (COD 7700358).", "The relaxed crystal is itself among the listed phases, one built by analogy with a form of Ni₂FeS₄.", "It has no gap, as the valence and conduction bands overlap, by at least 0.27 eV."]}, "run_times": {"relaxation_and_ground_state": ["The learned potential PET-OMat, first guess at the structure, which DFT may not use (14 atoms): 8 s on 4 vCPUs (Intel Xeon).", "r²SCAN single point, 2 runs (14 atoms, 48 k-points, spin-polarised): 16 to 31 s each on 4 vCPUs.", "r²SCAN single point, 33 runs (spin-polarised): from 7 s (14 atoms, 180 k-points, light settings) to 40 s (14 atoms, 192 k-points, light settings) on 16 vCPUs, summing to 9.5 min.", "r²SCAN relaxation, 6 runs (spin-polarised): from 17 s (14 atoms, 180 k-points, 6 steps) to 95 s (28 atoms, 90 k-points, 9 steps) on 16 vCPUs, summing to 4.6 min.", "r²SCAN single point with band energies, 4 runs (14 atoms, 7×7×7 k-mesh, spin-polarised): from 11 s (bands at 18 k-points) to 27 s (bands at 153 k-points) on 16 vCPUs, summing to 74 s.", "Together these used 4.1 vCPU-hours."]}}